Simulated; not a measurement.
{"formula": "CaPd2Au3", "space_group": "P6/mmm", "property": "orbital make-up of the electronic states", "method": {"name": "r²SCAN, with Löwdin's projections of the states", "program": "our DFT code", "known_error": "In our tests on 61 crystals, our DFT code and VASP agreed within 0.05 eV on a centre and 1 point on a share nine times in ten, but another choice of orbitals often changes a share by 10 to 60% of itself, and typically moves a centre by 0.1 eV, or by 0.3 for an early metal's d and 0.7 for a metal's p."}, "notes": ["Our DFT code projects the states on free atoms' orbitals, made orthogonal by Löwdin's method, and our own script averages over energy, so counts and shares are approximate.", "A shell's centre is the mean energy of the middle 80% of its filled states, over all its element's atoms, and its marks are the means around their 10% and 90% points. Its count includes its share of the bonds, so a formally empty shell has one too.", "Energies are from the Fermi level, and states are counted down to −12 eV. A shell may have gaps between its marks, so its centre is a mean and needn't be a level. Weight in a distant band can pull a mark far out, and the centre too.", "Densities of states are of both spins, and are converged to about 5%, except beside narrow peaks and in dips. Those at the Fermi level are averaged over about 0.1 eV, so beside a steep edge they take in its tail.", "The empty d shell of Ca is projected on for the shares, and not for the counts.", "The d shell of Ca is wide enough to take in part of the neighbours' states, so its weight at the Fermi level can be too high.", "These states are calculated without spin–orbit coupling, which would split Au 5d."], "caution": "Some of these results are doubtful; see the notes after them.", "structure": {"cell": {"a": 5.454, "c": 4.551}, "sites": [["Ca", "1a", 0, 0, 0], ["Pd", "2c", "1/3", "2/3", 0], ["Au", "3g", 0.5, 0, 0.5]], "relaxed_in": "r²SCAN", "starting_structure": "a calculated one, made by putting other elements into a structure from the Materials Project or the Crystallography Open Database and relaxing it with the learned potential PET-OMat"}, "values": {"filled_shells": {"Pd 4d": {"electrons_per_atom": 9.6, "centre_eV": -2.18, "lower_mark_eV": -4.6, "upper_mark_eV": -1.0}, "Au 5d": {"electrons_per_atom": 9.7, "centre_eV": -4.38, "lower_mark_eV": -6.0, "upper_mark_eV": -2.1}}, "states_at_the_fermi_level_per_eV_per_atom": 0.26, "mean_states_per_eV_per_atom_in_ranges_from_the_fermi_level": {"−1.5 to 0 eV": 0.96, "−0.3 to 0 eV": 0.29, "0 to 0.3 eV": 0.22, "0 to 1.5 eV": 0.29}, "shares_at_the_fermi_level_percent": {"Pd 4d": 23, "Au 5d": 15, "Ca 3d": 8, "the rest": 54}, "states_at_the_fermi_level_per_eV_per_atom_of_its_element": {"Ca 3d": 0.12, "Pd 4d": 0.17, "Au 5d": 0.077}}, "ground_state": {"method": "r²SCAN", "program": "our DFT code", "energy_above_hull_meV_per_atom": 5, "magnetic_order": "none"}, "notes_on_the_results": {"notes": ["Within 1.5 eV of the Fermi level the density of states, per eV and atom and averaged over about 0.1 eV, is highest (2.84) at the lower end of that range. Within 1.5 eV of the Fermi level it is lowest (0.20) at +0.30 eV.", "The rest of the states lies in shells that aren't named, such as most elements' outer s, or in no orbital, as between the atoms. At the Fermi level it is so large that the named shells are a poor description. Most metals' empty p shells aren't projected on, so their neighbours' counts and shares take in part of that weight."]}, "run_times": {"this_property": ["Our DFT code, r²SCAN single point with density of states, 2 runs (6 atoms, 8×8×8 k-mesh, 2,940-point k-mesh for the density of states): 28 to 29 s each on 4 vCPUs (AMD EPYC).", "Of these, the runs added for the analysis of the shells (methods run: r²SCAN) used 1.9 vCPU-minutes.", "Of these, the runs added for the analysis of the Fermi level (methods run: r²SCAN) used 1.9 vCPU-minutes.", "A calculation may also rest on runs that weren't added for it."]}}